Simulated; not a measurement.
{"formula": "Nb2TeSe3", "space_group": "P-6m2", "property": "magnetic ground state among collinear orders", "method": {"name": "r²SCAN+rVV10", "program": "dft", "known_error": "On metals with no moment on V to Ni or in an f shell in our tests, it told rightly whether a magnet has a net moment or is an antiferromagnet in 4 of 7, gave moments to 7 of 18 that have no magnetic order, and made weak magnets' moments several times too large. Its competing phases and elements may have used any of our builds. Put on one zero, their energies agreed within 0.13 meV per atom in nine of ten, but about one magnetic run in fifty ended in another state."}, "notes": ["The moments are spins alone, and a site's is that within a sphere whose radius is about 0.4 of its atom's shortest bond.", "A label such as Nb1 counts that element's sites, in the structure's order.", "The values with spin–orbit coupling rest on a further run, with no atom moved and the spins started along c. All the others leave it out.", "r²SCAN+rVV10 can give a metal moments that are too large, or that the real one lacks, and can choose the wrong order."], "caution": "Some of these results are doubtful; see the notes after them.", "values": {"magnetic_order": "ferromagnetic", "kind_of_order_is_decided_in_this_method": false, "net_moment_μB_per_formula_unit": 1.68, "magnetisation_T": 0.14, "site_moments_μB": {"Nb1": 0.55, "Nb2": 0.46, "Nb3": 0.53}, "spin_polarisation_at_fermi_level_percent": -39, "with_spin_orbit": {"sizes_of_spin_moments_μB": {"Nb": {"from": 0.33, "to": 0.52}}, "net_spin_moment_μB_per_formula_unit": 1.47}, "without_it_on_the_same_k_points": {"sizes_of_spin_moments_μB": {"Nb": 0.5}, "net_spin_moment_μB_per_formula_unit": 1.6}, "list_of_orders": [{"order": "parallel spins", "energy_meV_per_magnetic_atom": 0}, {"order": "spins opposed in none of the Nb1–Nb1 pairs at 3.52 Å, none of the Nb1–Nb3 pairs at 6.78 Å and all of the Nb2–Nb3 pairs at 7.14 Å", "energy_meV_per_magnetic_atom": 0.6}, {"order": "spins opposed in none of the Nb1–Nb1 pairs at 3.52 Å, half of the Nb1–Nb3 pairs at 6.78 Å and half of the Nb2–Nb3 pairs at 7.14 Å", "energy_meV_per_magnetic_atom": 1.6}]}, "structure": {"cell": {"a": 3.519, "c": 26.603}, "sites": [["Nb", "1a", 0, 0, 0], ["Nb", "1b", 0, 0, 0.5], ["Nb", "2h", "1/3", "2/3", 0.2428], ["Te", "2h", "1/3", "2/3", 0.4288], ["Se", "2g", 0, 0, 0.1808], ["Se", "2g", 0, 0, 0.3051], ["Se", "2h", "1/3", "2/3", 0.0622]], "relaxed_in": "r²SCAN+rVV10", "starting_structure": "a calculated one from the Alexandria database"}, "ground_state": {"method": "r²SCAN+rVV10", "program": "dft", "energy_above_hull_meV_per_atom": 30}, "notes_on_the_results": {"notes": ["By their coarse meshes of k-points, the list's energies can be several meV off.", "The polarisation is averaged over about 0.1 eV, and is negative since it favours the minority spin.", "Another structure of this formula, one from OQMD in space group P3m1, lies 9 meV per atom below the crystal.", "The magnetic order is undecided, since the lowest states are too close to rank with confidence. One of them has a net moment of 0.9 μB per formula unit, and the values are for another.", "This is the lowest state found from 12 collinear starts. The list's distances and energies, per Nb, are from rougher runs with fewer k-points, on the structure relaxed from parallel spins. With the two compared states relaxed and with the full k-points, the best other state lies 0.4 meV per Nb higher. The list leaves out further states, from +2.0 up."]}}